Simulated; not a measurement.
{"formula": "Ba2GdInSe5", "space_group": "Cmc2_1", "property": "relaxed structure and ground state", "method": {"name": "r²SCAN+D4", "program": "dft", "in_general": "The crystal is relaxed with density functional theory in a plane-wave PAW code, using r²SCAN+D4, with spin. That is r²SCAN, a meta-GGA functional, with the D4 correction for dispersion forces. DFT starts from a learned potential's guess (PET-MAD or PET-OMat) where that lies near the starting structure, and from the starting structure too where the guess goes far. A few collinear magnetic orders are tried wherever a moment survives, and the relaxation keeps the starting symmetry unless such an order lowers it. All this is at 0 K, for perfectly ordered crystals, without zero-point energy, spin–orbit coupling or a Hubbard U. D4 adds an attraction between pairs of atoms, whose strength goes by their elements, their numbers of neighbours and their estimated charges, and a term for triples. For many elements the pairs' strength can change abruptly with the number of neighbours, which put steps of up to 40 meV per atom in the energies of their measured crystals as we scaled the cells. Such steps turned up with Be, Na, Mg, K, Ca, Cr, Mn, Fe, Co, Ni, Rb, Sr, Tc, Ru, Pd, In, Sn, Cs, Ba, Eu, Re, Os, Tl and Pb, though seldom with some of them. Smaller ones, of up to about 7 meV per atom, also turned up with some of the other elements, most often Mo and W."}, "notes": ["The dispersion term of r²SCAN+D4 can change abruptly with an atom's number of neighbours. As we scaled measured crystals' cells, this put steps of up to 8 meV per atom in the energies of some with In, and of up to 10 meV per atom in the energies of some with Ba. We didn't check this crystal or its elements' references for such a step. One could make its cell and energy wrong."], "structure": {"cell": {"a": 4.294, "b": 18.943, "c": 13.366}, "sites": [["Ba", "4a", 0, 0.1169, 0], ["Ba", "4a", 0, 0.1316, 0.3667], ["Gd", "4a", 0, 0.2104, 0.6631], ["In", "4a", 0, 0.4474, 0.2448], ["Se", "4a", 0, 0.0489, 0.6322], ["Se", "4a", 0, 0.291, 0.0218], ["Se", "4a", 0, 0.3135, 0.313], ["Se", "4a", 0, 0.3567, 0.6806], ["Se", "4a", 0, 0.4951, 0.9152]], "relaxed_in": "r²SCAN+D4", "starting_structure": "a measured one from the Crystallography Open Database", "before_relaxation": {"space_group": "Cmc2_1", "cell": {"a": 4.269, "b": 18.79, "c": 13.269}, "sites": [["Ba", "4a", 0, 0.1166, 0], ["Ba", "4a", 0, 0.1319, 0.3678], ["Gd", "4a", 0, 0.2109, 0.664], ["In", "4a", 0, 0.4485, 0.2447], ["Se", "4a", 0, 0.0491, 0.6321], ["Se", "4a", 0, 0.2909, 0.0217], ["Se", "4a", 0, 0.3138, 0.314], ["Se", "4a", 0, 0.3581, 0.6814], ["Se", "4a", 0, 0.495, 0.9157]]}}, "values": {"volume_Å3_per_atom": 30.2, "density_g_per_cm3": 5.75, "formation_energy_eV_per_atom": -1.919, "band_gap_eV": 1.6, "least_direct_gap_eV": 1.6, "magnetic_order": "antiferromagnetic", "net_spin_moment_μB_per_formula_unit": 0.0, "largest_atomic_spin_moment_μB": 6.98}, "measured": ["Measured at 153 K: a = 4.269 Å, b = 18.790 Å and c = 13.269 Å (Yin et al., Inorganic Chemistry, 2012; COD 4329521). The relaxed volume is 2.1% larger. In the measured cell, the relaxed fractional coordinates put every atom within 0.03 Å of its measured place."], "notes_on_the_results": {"notes": ["Relaxed Ba₂GdInSe₅: space group Cmc2_1, 18 atoms in the primitive cell, 30.20 Å³ per atom, 5.75 g/cm³", "Neighbours: Ba1 and Ba2 have 8 Se at 3.27 to 3.88 Å [more Se from 4.64 Å]. Gd has 6 Se at 2.78 to 3.09 Å [GdSe₆ octahedron, uneven bonds, angles 84 to 97°]. In has 4 Se (1 at 2.52, 2 at 2.62 and 1 at 2.70 Å) [InSe₄, with angles of 96, 103, 110 and 120°]. Se1 has 2 In at 2.62 Å (110° apart), 1 Gd at 3.09 Å and 2 Ba at 3.60 and 3.88 Å. Se2 has 2 Gd at 2.86 Å (97° apart) and 3 Ba (1 at 3.31 and 2 at 3.32 Å). Se3 has 1 In at 2.70 Å, 2 Gd at 2.97 Å and 3 Ba (1 at 3.52 and 2 at 3.55 Å). Se4 has 1 Gd at 2.78 Å and 4 Ba (2 at 3.27 and 2 at 3.29 Å). Se5 has 1 In at 2.52 Å and 4 Ba (2 at 3.29 and 2 at 3.35 Å). The shortest Gd–In distance is 3.84 Å.", "Formation energy: −1.919 eV per atom, from bcc Ba (space group Im-3m), ferromagnetic hcp Gd (space group P6_3/mmc), fcc In (space group Fm-3m, not its usual form) and trigonal Se (space group P3_121).", "Magnetism: antiferromagnetic, with no net moment. Spins are opposed in all of the Gd–Gd pairs at 4.29 Å. The spins form (110) layers 1.8 to 2.4 Å apart, two up and two down. The moments within atomic spheres, whose radii are about 0.4 of each atom's shortest bond and so grow with it, are Gd ±6.98 μB.", "This is the lowest state found from seven collinear starts. On the structure relaxed from parallel spins, rougher runs with fewer k-points give the states these energies in meV per Gd, by the share of Gd–Gd pairs that are opposed: this order (all at 4.29 Å, half at 7.18 Å and half at 9.71 Å), −1.0; none at 4.29 Å, all at 7.18 Å and all at 9.71 Å, −0.1; none at 4.29 Å, all at 7.18 Å and none at 9.71 Å, −0.1; none at 4.29 Å, half at 7.18 Å and all at 9.71 Å, −0.1; parallel, 0. With the full k-points, and relaxed only where that promised a gain, this state lies 1.0 meV per Gd below parallel spins. Relaxing this order promised next to no gain, so its structure is the one to which the parallel start relaxed. The list leaves out further states, from 0.0 up.", "Band gap (r²SCAN+D4): 1.60 eV, direct. That is in the zone of the magnetic cell, which is twice as large as the crystal's primitive cell and folds its bands."]}, "run_times": {"this_calculation": ["r²SCAN+D4 single point, 5 runs (18 atoms, spin-polarised): from 25 s to 50 s (both of those: 24 k-points, light settings) on 4 vCPUs, summing to 3.0 min.", "r²SCAN+D4 single point, 7 runs (spin-polarised): from 16 s (36 atoms, 12 k-points, light settings) to 56 s (18 atoms, 80 k-points) on 16 vCPUs, summing to 3.8 min.", "r²SCAN+D4 relaxation (18 atoms, 20 k-points, spin-polarised, 6 steps): 44 s on 16 vCPUs (Intel Xeon).", "r²SCAN+D4 single point with band energies, 2 runs (36 atoms, 40 k-points, spin-polarised): 84 s (bands at 7 k-points) and 3.1 min (bands at 64 k-points) on 16 vCPUs (AMD EPYC).", "Together these used 2.6 vCPU-hours."]}}